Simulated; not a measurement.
{"formula": "Rb3Zn2PdF9", "space_group": "P-3m1", "property": "effective masses", "method": {"name": "r²SCAN without spin–orbit coupling or phonons, as the bare bands' conductivity masses, averaged over each edge's carriers at 300 K", "program": "The DFT code and BoltzTraP2 26.3.1"}, "notes": ["A carrier's mass is the harmonic mean over directions.", "The distance to the next band is the least at one k-point, among the states within 0.1 eV of the edge.", "The masses are averaged over magnetic domains.", "The moments are held in their order, which a real crystal may have lost at 300 K. Another order, even of nearly the same energy, can halve or double a heavy mass.", "Values are capped at 50 mₑ. A heavier mass is only rough, and the interpolation's noise can make it far too light.", "The remaining notes are on the crystal's structure and ground state.", "r²SCAN can choose the wrong magnetic order, or give one to a crystal that really has none."], "caution": "Some of these results are doubtful; see the notes after them.", "values": {"electron_mass_mₑ": 3.1, "electron_masses_by_direction_mₑ": {"in the ab plane": 2.6, "along c": 4.9}, "electron_density_of_states_mass_mₑ": 3.5, "effective_density_of_conduction_states_at_300_K_per_cm3": 1.7e+20, "distance_to_the_next_conduction_band_of_its_spin_eV": 0.13, "hole_mass_mₑ": 3.2, "hole_masses_by_direction_mₑ": {"in the ab plane": 2.2, "along c": "over 50"}, "hole_density_of_states_mass_mₑ": 7.8, "effective_density_of_valence_states_at_300_K_per_cm3": 5.4e+20, "distance_to_the_next_valence_band_of_its_spin_eV": 0.14}, "structure": {"cell": {"a": 5.898, "c": 7.242}, "sites": [["Rb", "1a", 0, 0, 0], ["Rb", "2d", "1/3", "2/3", 0.3362], ["Zn", "2d", "1/3", "2/3", 0.8427], ["Pd", "1b", 0, 0, 0.5], ["F", "3e", 0.5, 0, 0], ["F", "6i", 0.1729, 0.8271, 0.6767]], "relaxed_in": "r²SCAN", "starting_structure": "a calculated one from the Alexandria database"}, "ground_state": {"method": "r²SCAN", "program": "dft", "energy_above_hull_meV_per_atom": 9, "magnetic_order": "antiferromagnetic"}, "notes_on_the_results": {"notes": ["Holes: 2.19 mₑ in the ab plane and 89 along c, with a harmonic mean of 3.24. Their density-of-states mass, with all bands and valleys, is 7.75 mₑ. At the edge's own wavevector, the next band of its spin lies 0.33 eV lower. Among the states within 0.1 eV of the edge, that vertical distance falls to about 0.14 eV.", "The gap of these bands, 1.94 eV, is well under HSE06's, 3.69, so their edges may be other states than the real ones, or have other shapes.", "The magnetic cell is twice as large as the crystal's primitive cell. That folds the bands, so the next band can be the same one, brought from another wavevector.", "The remaining notes are on the crystal's structure and ground state.", "A non-collinear magnetic order, of which none was calculated, is likely to be lower.", "Without a U, the gap in r²SCAN of a compound with moments on an open d shell can be several times too narrow."], "on_the_method": {"known_error": "We have no test on magnets or on bands as narrow as its electrons' and holes', whose masses depend strongly on the functional, and whose real carriers often hop as small polarons."}}, "run_times": {"this_property": ["r²SCAN single point with band energies, 6 runs (30 atoms, 120 k-points, spin-polarised): from 37 s (bands at 39 k-points) to 96 s (bands at 320 k-points) on 16 vCPUs, summing to 6.8 min.", "BoltzTraP2, band interpolation and Boltzmann transport (30 atoms, 8 bands, 531 irreducible k-points): 4 s on 4 vCPUs (AMD EPYC).", "Together these used 1.8 vCPU-hours."]}}